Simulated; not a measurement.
{"formula": "Y8C3Se3S", "space_group": "R-3m", "property": "orbital make-up of the electronic states", "method": {"name": "r²SCAN, with Löwdin's projections of the states", "program": "our DFT code", "known_error": "In our tests on 61 crystals, our DFT code and VASP agreed within 0.05 eV on a centre and 1 point on a share nine times in ten, but another choice of orbitals often changes a share by 10 to 60% of itself, and typically moves a centre by 0.1 eV, or by 0.3 for an early metal's d and 0.7 for a metal's p."}, "notes": ["Our DFT code projects the states on free atoms' orbitals, made orthogonal by Löwdin's method, and our own script averages over energy, so counts and shares are approximate.", "A shell's centre is the mean energy of the middle 80% of its filled states, over all its element's atoms, and its marks are the means around their 10% and 90% points. Its count includes its share of the bonds, so a formally empty shell has one too.", "Energies are from the Fermi level, and states are counted down to −17 eV. A shell may have gaps between its marks, so its centre is a mean and needn't be a level. Weight in a distant band can pull a mark far out, and the centre too.", "Densities of states are of both spins, and are converged to about 5%, except beside narrow peaks and in dips. Those at the Fermi level are averaged over about 0.1 eV, so beside a steep edge they take in its tail.", "The rest of the states lies in shells that aren't named, such as most elements' outer s, or in no orbital, as between the atoms. Most metals' empty p shells aren't projected on, so their neighbours' counts and shares take in part of that weight.", "The d shell of Y is wide enough to take in part of the neighbours' states, so its weight in the filled states and at the Fermi level can be too high.", "These states are calculated without spin–orbit coupling, which would split Se 4p."], "structure": {"cell": {"a": 7.585, "c": 19.359}, "sites": [["Y", "6c", 0, 0, 0.2346], ["Y", "18h", 0.1545, 0.8455, 0.0946], ["C", "9d", 0.5, 0, 0.5], ["Se", "9e", 0.5, 0, 0], ["S", "3b", 0, 0, 0.5]], "relaxed_in": "r²SCAN", "starting_structure": "a calculated one from the Alexandria database"}, "values": {"filled_shells": {"Y 4d": {"electrons_per_atom": 1.9, "centre_eV": null, "lower_mark_eV": null, "upper_mark_eV": -0.6}, "C 2p": {"electrons_per_atom": 3.4, "centre_eV": -2.0, "lower_mark_eV": -2.8, "upper_mark_eV": -1.5}, "Se 4p": {"electrons_per_atom": 4.7, "centre_eV": -4.23, "lower_mark_eV": -5.3, "upper_mark_eV": -2.7}, "S 3p": {"electrons_per_atom": 4.6, "centre_eV": -5.28, "lower_mark_eV": -5.7, "upper_mark_eV": -3.9}}, "states_at_the_fermi_level_per_eV_per_atom": 0.32, "mean_states_per_eV_per_atom_in_ranges_from_the_fermi_level": {"−1.5 to 0 eV": 0.22, "−0.3 to 0 eV": 0.27, "0 to 0.3 eV": 0.38, "0 to 1.5 eV": 0.37}, "shares_at_the_fermi_level_percent": {"Y 4d": 86, "C 2p": 6, "Se 4p": 3, "the rest": 5}, "states_at_the_fermi_level_per_eV_per_atom_of_its_element": {"Y 4d": 0.52, "C 2p": 0.091, "Se 4p": 0.05, "S 3p": 0.01}}, "ground_state": {"method": "r²SCAN", "program": "our DFT code", "energy_above_hull_meV_per_atom": 10, "magnetic_order": "none"}, "notes_on_the_results": {"notes": ["Part of Y 4d lies far down, among the s bands, which pull its lower mark down to −9.4 eV, and can pull its centre too, which comes out at −3.13 eV, so neither is given as a value.", "Within 1.5 eV of the Fermi level the density of states, per eV and atom and averaged over about 0.1 eV, is highest (0.56) at the lower end of that range. Within 1.5 eV of the Fermi level it is lowest (0.094) at −1.25 eV."]}, "run_times": {"this_property": ["Our DFT code, r²SCAN single point with density of states (15 atoms, 6×6×6 k-mesh, 11×11×11 k-mesh for the density of states): 36 s on 16 vCPUs (AMD EPYC)."]}}